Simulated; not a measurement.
{"material": "ZrRh₃ on GaAs(001)", "family": "metallic compounds on III–V and II–VI semiconductors", "design": {"semiconductor": "GaAs", "face": "(001)", "contact": "ZrRh3"}, "name": "ZrRh₃ on GaAs(001)", "semiconductor": "GaAs", "semiconductor_face": "(001)", "contact": "ZrRh3", "contact_structure": "relaxed from COD 1539035", "contact_space_group": "Pm-3m", "spin": "none, so any magnetic order is left out", "terminating_element": null, "segregated_element": null, "method": "Periodic cells of alternating semiconductor and contact, each with two interfaces and its own orientation of the contact, which takes the strain. The learned potential PET-MAD chose each cell's endings and arrangement. Our DFT code then relaxed all but the semiconductor's middle in r²SCAN (PAW, 480 eV). A barrier joins r²SCAN's Fermi level to the bulk's HSE06 band edges through the electrostatic potential in that middle, with spin–orbit coupling in the valence edge. It and the interface energy are means of the cell's two interfaces. The interface energy is against the bulk semiconductor and the strained contact, whose strain energy is the learned potential's, at the chemical potentials given, which are in the middle of any range that is left free, and against the pure element for any added atoms. That with no reservoir has each cell at the potentials that favour it least, of those that the two crystals allow. A relaxation has settled once its forces are under 0.12 eV/Å and the next step promises under 0.03 eV, or once they are under 0.35 eV/Å and two steps have gained under 0.03 eV.", "check_against_measurements": {"summary": "This method failed its comparison with measurements on such contacts. Against 47 published barriers of cleanly laid contacts on III–V crystals, nearly all pure metals and two on an antimony-covered face, it was 0.30 eV off (root mean square), and 0.19 eV too low on average. The difference between two contacts on one crystal was 0.22 eV off, which is worse than the 0.17 eV of predicting none, though the difference between two semiconductors under one metal did beat that. These compounds, the ordered alloys and interface energies are unchecked. So these values are this method's, and aren't known to be a real contact's.", "properties": {}}, "notes": ["arsenic's chemical potential is against its layers as r²SCAN relaxed them, which lie much further apart than in grey arsenic", "every interface is clean and at 0 K; the search lets the outer 3 to 4 Å of each crystal mix, which for a reactive metal can take up most or all of the contact, as that may be only 11 Å thick", "the search is short and can miss the lowest arrangement, and the barriers have no image lowering or band bending", "the k-mesh is shifted to leave out the zone's centre, so states at a band's very edge aren't sampled; a negative barrier means that the Fermi level lies in the band, and its size is rough", "VASP supplied the band edges' small steps from the k-mesh to the true extrema, and the spin–orbit shift"], "caution": "Some of these results are doubtful; see the notes after them.", "electron_barrier_eV": 0.58, "hole_barrier_eV": 0.65, "hse06_band_gap_eV": 1.23, "interface_energy_J_per_m2": 0.21, "interface_energy_with_no_reservoir_J_per_m2": 0.68, "values_are": "means over the cells", "cells_without_a_result": 0, "barrier_standard_error_eV": 0.22, "barrier_standard_error_is": "from these cells' scatter", "chemical_potentials_against_the_elements_eV": {"Ga": -0.45, "As": -0.45, "Zr": -1.49, "Rh": -0.5}, "cells": [{"contact_face": "(100)", "contact_strains_percent": [2.0, 2.0], "area_angstrom2": 64.3, "formula": "As36Ga32Rh40Zr16", "electron_barrier_eV": 0.36, "hole_barrier_eV": 0.87, "interface_energy_J_per_m2": 0.07, "k_mesh": [4, 4, 1], "largest_force_eV_per_angstrom": 0.086, "relaxation_settled": true, "thickest_mixed_layer_angstrom": 0.0, "contact_atoms": 56, "contact_atoms_over_3.6_angstrom_from_the_semiconductors": 40, "structure_from_the_learned_potential": {"lattice_angstrom": [[8.019, 0.0, 0.0], [0.0, 8.019, 0.0], [1.998, -1.996, 37.951]], "species": ["Rh", "Rh", "Rh", "Rh", "Rh", "Rh", "Rh", "Rh", "Zr", "Zr", "Zr", "Zr", "Rh", "Rh", "Rh", "Rh", "As", "As", "As", "As", "Ga", "Ga", "Ga", "Ga", "As", "As", "As", "As", "Ga", "Ga", "Ga", "Ga", "As", "As", "As", "As", "Ga", "Ga", "Ga", "Ga", "As", "As", "As", "As", "Ga", "Ga", "Ga", "Ga", "As", "As", "As", "As", "Ga", "Ga", "Ga", "Ga", "As", "As", "As", "As", "Ga", "Ga", "Ga", "Ga", "As", "As", "As", "As", "Ga", "Ga", "Ga", "Ga", "As", "As", "As", "As", "Ga", "Ga", "Ga", "Ga", "As", "As", "As", "As", "Rh", "Rh", "Rh", "Rh", "Zr", "Zr", "Zr", "Zr", "Rh", "Rh", "Rh", "Rh", "Rh", "Rh", "Rh", "Rh", "Zr", "Zr", "Zr", "Zr", "Rh", "Rh", "Rh", "Rh", "Rh", "Rh", "Rh", "Rh", "Rh", "Rh", "Rh", "Rh", "Zr", "Zr", "Zr", "Zr", "Rh", "Rh", "Rh", "Rh"], "cartesian_positions_angstrom": [[6.02, 4.002, -15.11], [2.01, 4.002, -15.11], [6.02, 8.012, -15.11], [2.01, 8.012, -15.11], [0.004, 1.997, -15.096], [4.014, 6.006, -15.096], [0.004, 6.006, -15.095], [4.014, 1.996, -15.095], [2.009, 6.006, -13.325], [6.018, 6.007, -13.325], [2.007, 1.996, -13.325], [6.019, 1.997, -13.325], [4.014, 4.003, -13.12], [0.005, 4.003, -13.12], [4.014, 8.013, -13.12], [0.005, 8.012, -13.12], [4.012, 1.999, -11.426], [0.002, 6.009, -11.426], [4.012, 6.009, -11.426], [0.002, 1.999, -11.425], [2.005, 6.01, -9.918], [2.006, 2.001, -9.918], [6.014, 2.001, -9.919], [6.015, 6.01, -9.918], [2.006, 4.005, -8.519], [2.005, 8.015, -8.52], [6.016, 8.015, -8.52], [6.016, 4.005, -8.519], [0.0, 8.018, -7.087], [0.001, 4.008, -7.086], [4.01, -0.002, -7.088], [4.011, 4.008, -7.087], [4.01, 6.012, -5.68], [4.01, 2.002, -5.681], [8.02, 6.013, -5.68], [8.02, 2.002, -5.68], [6.015, 2.005, -4.253], [6.015, 6.015, -4.253], [2.005, 2.005, -4.253], [2.005, 6.015, -4.253], [6.015, 4.01, -2.835], [6.015, 0.0, -2.835], [2.005, 4.01, -2.835], [2.005, 0.0, -2.835], [0.0, 0.0, -1.418], [0.0, 4.01, -1.418], [4.01, 0.0, -1.418], [4.01, 4.01, -1.418], [0.0, 2.005, 0.0], [0.0, 6.015, 0.0], [4.01, 2.005, 0.0], [4.01, 6.015, 0.0], [2.005, 6.015, 1.418], [2.005, 2.005, 1.418], [6.015, 6.015, 1.418], [6.015, 2.005, 1.418], [2.005, 0.0, 2.835], [2.005, 4.01, 2.835], [6.015, 0.0, 2.835], [6.015, 4.01, 2.835], [4.01, 4.01, 4.253], [4.01, 0.0, 4.253], [8.019, 4.01, 4.253], [8.019, 0.0, 4.253], [4.009, 6.014, 5.68], [4.009, 2.004, 5.68], [8.018, 6.014, 5.68], [8.018, 2.004, 5.679], [6.013, 6.018, 7.089], [2.003, 6.018, 7.089], [2.003, 2.008, 7.087], [6.013, 2.008, 7.088], [6.014, 8.023, 8.521], [2.004, 4.011, 8.52], [6.014, 4.011, 8.52], [2.004, 0.003, 8.52], [4.008, 4.011, 9.918], [4.008, 8.021, 9.918], [-0.001, 4.011, 9.918], [-0.001, 0.001, 9.918], [4.005, 6.015, 11.428], [-0.004, 2.005, 11.428], [-0.004, 6.015, 11.429], [4.005, 2.005, 11.428], [2.0, 6.014, 13.12], [6.009, 2.004, 13.119], [2.0, 2.004, 13.119], [6.01, 6.014, 13.12], [8.013, 0.0, 13.326], [4.003, 4.01, 13.326], [8.013, 4.009, 13.326], [4.004, 8.019, 13.326], [4.005, 2.005, 15.096], [-0.004, 6.014, 15.096], [-0.004, 2.005, 15.096], [4.005, 6.014, 15.096], [6.009, 4.008, 15.11], [1.999, 8.018, 15.11], [1.999, 4.008, 15.11], [6.009, 8.018, 15.11], [8.014, 8.021, 17.061], [8.013, 4.012, 17.061], [4.004, 8.021, 17.061], [4.004, 4.011, 17.061], [2.002, 2.005, 17.042], [2.002, 6.015, 17.042], [6.011, 2.005, 17.042], [6.011, 6.015, 17.042], [2.001, 8.02, 18.971], [2.001, 4.01, 18.971], [6.011, 8.02, 18.971], [6.011, 4.01, 18.971], [-0.003, 2.006, 18.979], [-0.003, 6.015, 18.979], [4.007, 2.006, 18.979], [4.007, 6.015, 18.979], [8.014, 8.023, 20.889], [8.014, 4.013, 20.889], [4.005, 8.023, 20.889], [4.004, 4.013, 20.889], [2.002, 2.006, 20.911], [2.002, 6.016, 20.911], [6.012, 2.006, 20.911], [6.012, 6.016, 20.911]]}, "structure_relaxed_in_r2scan": {"lattice_angstrom": [[8.019, 0.0, 0.0], [0.0, 8.019, 0.0], [1.996, -2.0, 37.919]], "species": ["Rh", "Rh", "Rh", "Rh", "Rh", "Rh", "Rh", "Rh", "Zr", "Zr", "Zr", "Zr", "Rh", "Rh", "Rh", "Rh", "As", "As", "As", "As", "Ga", "Ga", "Ga", "Ga", "As", "As", "As", "As", "Ga", "Ga", "Ga", "Ga", "As", "As", "As", "As", "Ga", "Ga", "Ga", "Ga", "As", "As", "As", "As", "Ga", "Ga", "Ga", "Ga", "As", "As", "As", "As", "Ga", "Ga", "Ga", "Ga", "As", "As", "As", "As", "Ga", "Ga", "Ga", "Ga", "As", "As", "As", "As", "Ga", "Ga", "Ga", "Ga", "As", "As", "As", "As", "Ga", "Ga", "Ga", "Ga", "As", "As", "As", "As", "Rh", "Rh", "Rh", "Rh", "Zr", "Zr", "Zr", "Zr", "Rh", "Rh", "Rh", "Rh", "Rh", "Rh", "Rh", "Rh", "Zr", "Zr", "Zr", "Zr", "Rh", "Rh", "Rh", "Rh", "Rh", "Rh", "Rh", "Rh", "Rh", "Rh", "Rh", "Rh", "Zr", "Zr", "Zr", "Zr", "Rh", "Rh", "Rh", "Rh"], "cartesian_positions_angstrom": [[6.017, 4.006, -15.092], [2.007, 4.006, -15.092], [6.017, 8.016, -15.092], [2.007, 8.016, -15.092], [0.002, 2.001, -15.083], [4.012, 6.011, -15.083], [0.002, 6.011, -15.083], [4.012, 2.001, -15.083], [2.007, 6.011, -13.351], [6.016, 6.011, -13.351], [2.007, 2.001, -13.351], [6.016, 2.001, -13.351], [4.012, 4.006, -13.082], [0.002, 4.006, -13.082], [4.012, 8.016, -13.082], [0.002, 8.016, -13.082], [4.011, 2.002, -11.414], [0.002, 6.011, -11.413], [4.011, 6.011, -11.413], [0.002, 2.002, -11.413], [2.006, 6.012, -9.939], [2.006, 2.003, -9.939], [6.016, 2.003, -9.939], [6.016, 6.012, -9.939], [2.006, 4.008, -8.524], [2.006, 8.018, -8.525], [6.016, 8.018, -8.525], [6.016, 4.008, -8.524], [0.001, 8.018, -7.103], [0.001, 4.008, -7.102], [4.011, -0.002, -7.104], [4.011, 4.008, -7.103], [4.01, 6.014, -5.675], [4.01, 2.003, -5.675], [8.02, 6.014, -5.675], [8.02, 2.003, -5.675], [6.015, 2.005, -4.253], [6.015, 6.015, -4.253], [2.005, 2.005, -4.253], [2.005, 6.015, -4.253], [6.015, 4.01, -2.835], [6.015, 0.0, -2.835], [2.005, 4.01, -2.835], [2.005, 0.0, -2.835], [0.0, 0.0, -1.418], [0.0, 4.01, -1.418], [4.01, 0.0, -1.418], [4.01, 4.01, -1.418], [0.0, 2.005, 0.0], [0.0, 6.015, 0.0], [4.01, 2.005, 0.0], [4.01, 6.015, 0.0], [2.005, 6.015, 1.418], [2.005, 2.005, 1.418], [6.015, 6.015, 1.418], [6.015, 2.005, 1.418], [2.005, 0.0, 2.835], [2.005, 4.01, 2.835], [6.015, 0.0, 2.835], [6.015, 4.01, 2.835], [4.01, 4.01, 4.253], [4.01, 0.0, 4.253], [8.019, 4.01, 4.253], [8.019, 0.0, 4.253], [4.008, 6.015, 5.676], [4.008, 2.005, 5.675], [8.017, 6.015, 5.676], [8.017, 2.005, 5.675], [6.012, 6.016, 7.105], [2.002, 6.016, 7.104], [2.002, 2.006, 7.103], [6.012, 2.006, 7.104], [6.01, 8.021, 8.527], [2.001, 4.01, 8.526], [6.01, 4.01, 8.526], [2.001, 0.001, 8.526], [4.005, 4.01, 9.942], [4.005, 8.02, 9.942], [-0.004, 4.01, 9.942], [-0.004, 0.001, 9.942], [4.004, 6.015, 11.416], [-0.006, 2.006, 11.416], [-0.006, 6.015, 11.416], [4.004, 2.006, 11.416], [1.998, 6.016, 13.086], [6.008, 2.006, 13.086], [1.998, 2.006, 13.086], [6.008, 6.016, 13.086], [8.012, 0.001, 13.356], [4.003, 4.011, 13.356], [8.013, 4.011, 13.356], [4.003, 8.02, 13.356], [4.003, 2.006, 15.088], [-0.006, 6.015, 15.088], [-0.006, 2.006, 15.088], [4.003, 6.015, 15.088], [6.008, 4.011, 15.097], [1.998, 8.02, 15.097], [1.998, 4.011, 15.097], [6.008, 8.02, 15.097], [8.012, 8.02, 17.076], [8.012, 4.011, 17.076], [4.003, 8.02, 17.076], [4.003, 4.011, 17.076], [1.998, 2.006, 17.032], [1.998, 6.016, 17.032], [6.008, 2.006, 17.032], [6.008, 6.016, 17.032], [1.998, 8.02, 18.969], [1.998, 4.011, 18.969], [6.008, 8.02, 18.969], [6.008, 4.011, 18.969], [-0.007, 2.006, 18.957], [-0.007, 6.016, 18.957], [4.003, 2.006, 18.957], [4.003, 6.016, 18.957], [8.012, 8.021, 20.85], [8.012, 4.011, 20.85], [4.003, 8.021, 20.85], [4.003, 4.011, 20.85], [1.998, 2.006, 20.893], [1.998, 6.016, 20.893], [6.008, 2.006, 20.894], [6.008, 6.016, 20.894]]}}, {"contact_face": "(100)", "contact_strains_percent": [2.0, 2.0], "area_angstrom2": 80.4, "formula": "As45Ga40Rh48Zr16", "electron_barrier_eV": 0.79, "hole_barrier_eV": 0.43, "interface_energy_J_per_m2": 0.34, "k_mesh": [4, 4, 1], "largest_force_eV_per_angstrom": 0.082, "relaxation_settled": true, "thickest_mixed_layer_angstrom": 1.3, "contact_atoms": 64, "contact_atoms_over_3.6_angstrom_from_the_semiconductors": 30, "structure_from_the_learned_potential": {"lattice_angstrom": [[4.01, 8.019, 0.0], [-8.019, 4.01, 0.0], [1.199, 2.491, 36.273]], "species": ["Rh", "Rh", "Rh", "Zr", "Rh", "Zr", "Zr", "Zr", "Zr", "Rh", "As", "Rh", "Rh", "Rh", "As", "Rh", "As", "As", "Rh", "Rh", "Rh", "Zr", "As", "Ga", "Ga", "Ga", "Ga", "Ga", "As", "As", "As", "As", "As", "Ga", "Ga", "Ga", "Ga", "Ga", "As", "As", "As", "As", "As", "Ga", "Ga", "Ga", "Ga", "Ga", "As", "As", "As", "As", "As", "Ga", "Ga", "Ga", "Ga", "Ga", "As", "As", "As", "As", "As", "Ga", "Ga", "Ga", "Ga", "Ga", "As", "As", "As", "As", "As", "Ga", "Ga", "Ga", "Ga", "Ga", "As", "As", "As", "As", "As", "Ga", "Ga", "Ga", "Ga", "Ga", "As", "As", "As", "As", "As", "Ga", "Ga", "Ga", "Ga", "Ga", "Rh", "Rh", "As", "As", "As", "Rh", "Rh", "Rh", "As", "Rh", "As", "Rh", "Zr", "Rh", "Zr", "Rh", "Rh", "Zr", "Rh", "Zr", "Zr", "Rh", "Rh", "Rh", "Rh", "Rh", "Rh", "Rh", "Rh", "Rh", "Rh", "Zr", "Zr", "Zr", "Zr", "Zr", "Rh", "Rh", "Rh", "Rh", "Rh", "Rh", "Rh", "Rh", "Rh", "Rh", "Rh", "Rh", "Rh", "Rh", "Rh"], "cartesian_positions_angstrom": [[-5.286, 7.609, -14.658], [0.354, 6.801, -14.602], [-0.404, 1.213, -14.549], [-2.455, 7.213, -14.537], [-2.809, 4.404, -14.508], [-4.791, 10.479, -14.492], [0.745, 9.606, -14.473], [-5.643, 4.757, -14.46], [-0.042, 4.021, -14.492], [-2.029, 9.956, -14.257], [-4.575, 8.194, -12.528], [-6.671, 6.52, -12.406], [-1.481, 2.618, -12.377], [1.449, 5.46, -12.346], [-3.6, 3.854, -12.344], [-1.339, 5.655, -12.328], [0.264, 7.494, -12.342], [-0.054, 0.599, -12.254], [-3.996, 6.049, -11.76], [-3.865, 10.322, -11.742], [-0.13, 9.709, -11.692], [-2.212, 8.141, -11.21], [-0.019, 4.027, -11.063], [-1.938, 10.679, -10.208], [-5.704, 6.148, -10.031], [-2.351, 1.931, -10.033], [2.442, 6.03, -10.018], [-2.398, 5.684, -9.89], [2.019, 7.991, -8.599], [-2.027, 7.965, -8.566], [-5.953, 8.084, -8.535], [-5.989, 4.248, -8.442], [-2.059, 3.826, -8.43], [0.014, 7.968, -7.169], [0.038, 4.012, -7.125], [-0.033, 0.038, -7.119], [-4.003, 8.013, -7.079], [-4.021, 4.001, -7.003], [-4.026, 1.947, -5.683], [-4.003, 6.024, -5.639], [-3.997, 10.043, -5.691], [0.002, 2.019, -5.676], [-0.003, 6.007, -5.69], [2.005, 6.015, -4.253], [-2.005, 2.005, -4.253], [-2.005, 6.015, -4.253], [-2.005, 10.024, -4.253], [-6.015, 6.015, -4.253], [2.005, 8.019, -2.835], [-2.005, 4.01, -2.835], [-2.005, 8.019, -2.835], [-6.015, 4.01, -2.835], [2.005, 4.01, -2.835], [-4.01, 8.019, -1.418], [4.01, 8.019, -1.418], [0.0, 4.01, -1.418], [0.0, 8.019, -1.418], [-4.01, 4.01, -1.418], [-4.01, 10.024, 0.0], [0.0, 2.005, 0.0], [0.0, 6.015, 0.0], [-4.01, 2.005, 0.0], [-4.01, 6.015, 0.0], [-2.005, 6.015, 1.418], [-2.005, 10.024, 1.418], [-6.015, 6.015, 1.418], [2.005, 6.015, 1.418], [-2.005, 2.005, 1.418], [-2.005, 8.019, 2.835], [-6.015, 4.01, 2.835], [2.005, 4.01, 2.835], [2.005, 8.019, 2.835], [-2.005, 4.01, 2.835], [0.0, 4.01, 4.253], [0.0, 8.019, 4.253], [-4.01, 4.01, 4.253], [-4.01, 8.019, 4.253], [0.0, 0.0, 4.253], [0.03, 6.007, 5.674], [-4.067, 2.019, 5.678], [-4.013, 6.008, 5.664], [-4.001, 10.027, 5.673], [0.014, 2.001, 5.681], [-2.04, 2.027, 7.035], [-1.991, 6.008, 7.049], [2.04, 5.98, 7.11], [-5.992, 5.98, 7.126], [-2.051, 10.1, 7.161], [2.067, 8.04, 8.459], [-2.047, 8.021, 8.471], [-2.034, 4.011, 8.475], [-5.991, 7.975, 8.555], [-6.038, 4.051, 8.69], [0.027, 8.015, 9.754], [-0.039, 3.763, 9.884], [-3.977, 7.599, 9.987], [-0.101, 0.612, 10.044], [-3.938, 4.19, 10.088], [-3.83, 5.908, 11.791], [0.355, 5.056, 11.98], [-1.55, 6.339, 11.716], [-2.91, 2.192, 11.734], [-5.222, 9.408, 11.967], [-0.47, 2.378, 11.868], [-2.9, 8.541, 12.129], [0.047, 8.076, 12.136], [-6.133, 6.162, 12.348], [2.892, 7.787, 12.168], [-2.725, 11.031, 12.2], [-5.042, 4.454, 13.951], [-2.008, 4.129, 13.954], [-2.42, 1.384, 14.044], [1.194, 6.523, 14.192], [-1.635, 6.881, 14.107], [-4.061, 10.101, 14.168], [-1.179, 9.683, 14.13], [0.844, 3.598, 14.127], [-4.385, 7.367, 14.205], [-7.758, 4.857, 14.248], [-3.632, 2.939, 15.943], [-6.034, 6.064, 16.046], [-0.457, 5.266, 15.972], [-2.824, 8.516, 16.04], [2.748, 7.697, 16.079], [-0.864, 2.539, 16.003], [-3.257, 5.652, 15.945], [-5.662, 8.88, 16.059], [-0.027, 8.122, 16.013], [-6.434, 3.276, 16.052], [-2.049, 4.106, 17.94], [-4.438, 7.269, 17.947], [1.139, 6.487, 17.949], [-1.224, 9.716, 17.945], [-7.647, 4.903, 17.953], [-2.445, 1.326, 17.944], [-4.822, 4.486, 17.951], [0.75, 3.667, 17.954], [-1.66, 6.88, 17.932], [-4.026, 10.09, 17.973], [-3.659, 2.912, 19.902], [-6.015, 6.079, 19.91], [-0.451, 5.302, 19.877], [-2.845, 8.467, 19.901], [2.772, 7.706, 19.841], [-0.837, 2.501, 19.907], [-3.25, 5.668, 19.932], [-5.667, 8.864, 19.856], [-0.048, 8.104, 19.849], [-6.426, 3.321, 19.9]]}, "structure_relaxed_in_r2scan": {"lattice_angstrom": [[4.01, 8.019, 0.0], [-8.019, 4.01, 0.0], [1.211, 2.487, 36.235]], "species": ["Rh", "Rh", "Rh", "Zr", "Rh", "Zr", "Zr", "Zr", "Zr", "Rh", "As", "Rh", "Rh", "Rh", "As", "Rh", "As", "As", "Rh", "Rh", "Rh", "Zr", "As", "Ga", "Ga", "Ga", "Ga", "Ga", "As", "As", "As", "As", "As", "Ga", "Ga", "Ga", "Ga", "Ga", "As", "As", "As", "As", "As", "Ga", "Ga", "Ga", "Ga", "Ga", "As", "As", "As", "As", "As", "Ga", "Ga", "Ga", "Ga", "Ga", "As", "As", "As", "As", "As", "Ga", "Ga", "Ga", "Ga", "Ga", "As", "As", "As", "As", "As", "Ga", "Ga", "Ga", "Ga", "Ga", "As", "As", "As", "As", "As", "Ga", "Ga", "Ga", "Ga", "Ga", "As", "As", "As", "As", "As", "Ga", "Ga", "Ga", "Ga", "Ga", "Rh", "Rh", "As", "As", "As", "Rh", "Rh", "Rh", "As", "Rh", "As", "Rh", "Zr", "Rh", "Zr", "Rh", "Rh", "Zr", "Rh", "Zr", "Zr", "Rh", "Rh", "Rh", "Rh", "Rh", "Rh", "Rh", "Rh", "Rh", "Rh", "Zr", "Zr", "Zr", "Zr", "Zr", "Rh", "Rh", "Rh", "Rh", "Rh", "Rh", "Rh", "Rh", "Rh", "Rh", "Rh", "Rh", "Rh", "Rh", "Rh"], "cartesian_positions_angstrom": [[-5.318, 7.603, -14.605], [0.328, 6.785, -14.545], [-0.409, 1.247, -14.495], [-2.465, 7.234, -14.534], [-2.802, 4.43, -14.45], [-4.827, 10.498, -14.504], [0.739, 9.609, -14.478], [-5.66, 4.738, -14.456], [-0.056, 4.019, -14.506], [-2.04, 9.951, -14.156], [-4.513, 8.231, -12.53], [-6.695, 6.51, -12.432], [-1.513, 2.628, -12.378], [1.476, 5.431, -12.371], [-3.682, 3.795, -12.345], [-1.321, 5.662, -12.37], [0.295, 7.462, -12.276], [-0.085, 0.613, -12.189], [-3.994, 6.025, -11.87], [-3.819, 10.344, -11.734], [-0.155, 9.677, -11.667], [-2.2, 8.126, -11.204], [-0.023, 4.018, -11.112], [-1.936, 10.618, -10.113], [-5.703, 6.143, -10.088], [-2.358, 1.915, -10.023], [2.461, 6.048, -10.027], [-2.38, 5.644, -9.962], [2.02, 7.99, -8.578], [-2.021, 7.951, -8.552], [-5.946, 8.083, -8.546], [-5.984, 4.278, -8.441], [-2.065, 3.834, -8.428], [0.016, 7.975, -7.152], [0.042, 4.013, -7.129], [-0.027, 0.042, -7.111], [-4.002, 8.01, -7.081], [-4.021, 4.01, -7.0], [-4.027, 1.956, -5.678], [-4.003, 6.03, -5.634], [-3.995, 10.044, -5.691], [0.002, 2.025, -5.672], [-0.002, 6.005, -5.686], [2.005, 6.015, -4.253], [-2.005, 2.005, -4.253], [-2.005, 6.015, -4.253], [-2.005, 10.024, -4.253], [-6.015, 6.015, -4.253], [2.005, 8.019, -2.835], [-2.005, 4.01, -2.835], [-2.005, 8.019, -2.835], [-6.015, 4.01, -2.835], [2.005, 4.01, -2.835], [-4.01, 8.019, -1.418], [4.01, 8.019, -1.418], [0.0, 4.01, -1.418], [0.0, 8.019, -1.418], [-4.01, 4.01, -1.418], [-4.01, 10.024, 0.0], [0.0, 2.005, 0.0], [0.0, 6.015, 0.0], [-4.01, 2.005, 0.0], [-4.01, 6.015, 0.0], [-2.005, 6.015, 1.418], [-2.005, 10.024, 1.418], [-6.015, 6.015, 1.418], [2.005, 6.015, 1.418], [-2.005, 2.005, 1.418], [-2.005, 8.019, 2.835], [-6.015, 4.01, 2.835], [2.005, 4.01, 2.835], [2.005, 8.019, 2.835], [-2.005, 4.01, 2.835], [0.0, 4.01, 4.253], [0.0, 8.019, 4.253], [-4.01, 4.01, 4.253], [-4.01, 8.019, 4.253], [0.0, 0.0, 4.253], [0.031, 6.01, 5.674], [-4.062, 2.018, 5.674], [-4.015, 6.01, 5.659], [-4.004, 10.029, 5.674], [0.02, 2.002, 5.674], [-2.034, 2.024, 7.023], [-1.994, 6.004, 7.042], [2.038, 5.976, 7.11], [-5.989, 5.975, 7.126], [-2.044, 10.101, 7.152], [2.074, 8.045, 8.446], [-2.033, 8.025, 8.458], [-2.032, 4.007, 8.457], [-5.98, 7.976, 8.544], [-6.044, 4.047, 8.686], [0.04, 8.016, 9.755], [-0.041, 3.773, 9.89], [-3.973, 7.622, 9.972], [-0.096, 0.604, 10.059], [-3.93, 4.235, 10.066], [-3.839, 5.938, 11.775], [0.392, 5.07, 11.964], [-1.562, 6.266, 11.75], [-2.895, 2.141, 11.748], [-5.208, 9.4, 12.015], [-0.484, 2.386, 11.876], [-2.919, 8.532, 12.155], [0.032, 8.035, 12.145], [-6.151, 6.186, 12.325], [2.88, 7.779, 12.175], [-2.723, 11.043, 12.222], [-5.011, 4.5, 13.938], [-2.026, 4.105, 13.944], [-2.419, 1.325, 14.042], [1.192, 6.523, 14.192], [-1.657, 6.893, 14.087], [-4.056, 10.118, 14.177], [-1.184, 9.682, 14.131], [0.809, 3.606, 14.114], [-4.416, 7.361, 14.22], [-7.728, 4.865, 14.252], [-3.632, 2.933, 15.931], [-6.037, 6.067, 16.039], [-0.476, 5.265, 15.942], [-2.828, 8.517, 16.011], [2.753, 7.698, 16.059], [-0.875, 2.538, 15.976], [-3.256, 5.646, 15.934], [-5.666, 8.886, 16.041], [-0.04, 8.118, 15.998], [-6.428, 3.283, 16.041], [-2.05, 4.099, 17.933], [-4.441, 7.262, 17.931], [1.133, 6.483, 17.924], [-1.225, 9.719, 17.931], [-7.639, 4.906, 17.944], [-2.434, 1.31, 17.924], [-4.824, 4.483, 17.934], [0.741, 3.677, 17.929], [-1.666, 6.886, 17.926], [-4.033, 10.088, 17.951], [-3.66, 2.907, 19.906], [-6.018, 6.08, 19.912], [-0.456, 5.298, 19.863], [-2.858, 8.469, 19.909], [2.784, 7.718, 19.83], [-0.84, 2.5, 19.914], [-3.26, 5.668, 19.93], [-5.654, 8.858, 19.841], [-0.059, 8.105, 19.83], [-6.426, 3.329, 19.91]]}}], "notes_on_the_results": {"notes": ["in cells 1 and 2 the two interfaces together are rich in the semiconductor's anions, as the search could choose among a face's endings and add atoms; a real contact with fewer to draw on could have another barrier", "the search could add or remove atoms at the chemical potentials given, as if from a reservoir, and the interface energy includes what that gained; had the two crystals been their only source, with pure elements left over, the same cells would give 0.68 J/m², or less if those elements reacted in turn", "the calculated gap is 0.2 to 0.4 eV narrower than the measured one"]}, "run_times": ["structure search with the learned potential PET-MAD, 3 runs (123 to 149 atoms): 710 to 979 s each on 16 vCPUs (AMD EPYC).", "r²SCAN relaxation in our DFT code, 2 runs (124 to 149 atoms): 108 to 210 s each on 16 vCPUs (AMD EPYC).", "r²SCAN single point in our DFT code (124 atoms): 727 s on 16 vCPUs (AMD EPYC).", "r²SCAN single point in our DFT code (149 atoms): 190 s on 60 vCPUs (AMD EPYC)."]}